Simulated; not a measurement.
{"formula": "TlCaMnBr6", "space_group": "P-3", "property": "effective masses", "method": {"name": "r²SCAN+U+rVV10 without spin–orbit coupling or phonons, as the bare bands' conductivity masses, averaged over each edge's carriers at 300 K", "program": "The DFT code and BoltzTraP2 26.3.1"}, "notes": ["A carrier's mass is the harmonic mean over directions.", "The distance to the next band is the least at one k-point, among the states within 0.1 eV of the edge.", "The moments are held in their order, which a real crystal may have lost at 300 K. Another order, even of nearly the same energy, can halve or double a heavy mass.", "These masses can depend strongly on the U, and with the same U two codes differed by a quarter in one of our tests. Real carriers in such a crystal may hop as small polarons, which are left out.", "Coordinates of k are in the reciprocal axes of the conventional cell.", "The remaining notes are on the crystal's structure and ground state.", "In our tests on five chlorides and bromides, the gap in r²SCAN with a U was up to 1.5 eV too narrow.", "r²SCAN+U+rVV10 can choose the wrong magnetic order, or give one to a crystal that really has none."], "caution": "Some of these results are doubtful; see the notes after them.", "values": {"electron_mass_mₑ": 3.7, "electron_masses_by_direction_mₑ": {"in the ab plane": 5.0, "along c": 2.5}, "electron_density_of_states_mass_mₑ": 2.4, "effective_density_of_conduction_states_at_300_K_per_cm3": 9e+19, "conduction_bottom_at": "A", "distance_to_the_next_conduction_band_of_its_spin_eV": 3.32, "hole_mass_mₑ": 2.2, "hole_masses_by_direction_mₑ": {"in the ab plane": 2.0, "along c": 2.7}, "hole_density_of_states_mass_mₑ": 6.7, "effective_density_of_valence_states_at_300_K_per_cm3": 4.3e+20, "valence_top_at": "near k = (0.02, 0.24, 0.43)", "distance_to_the_next_valence_band_of_its_spin_eV": 0.16}, "structure": {"cell": {"a": 7.121, "c": 12.936}, "sites": [["Tl", "1a", 0, 0, 0], ["Tl", "1b", 0, 0, 0.5], ["Ca", "2d", "1/3", "2/3", 0.2311], ["Mn", "2d", "1/3", "2/3", 0.7461], ["Br", "6g", 0.009, 0.3777, 0.6432], ["Br", "6g", 0.0327, 0.6844, 0.8823]], "relaxed_in": "r²SCAN+U+rVV10 (U = 1.7 eV on Mn)", "starting_structure": "a calculated one from the Alexandria database"}, "ground_state": {"method": "r²SCAN+U+rVV10", "program": "dft", "energy_above_hull_meV_per_atom": 63, "magnetic_order": "antiferromagnetic"}, "notes_on_the_results": {"notes": ["The remaining notes are on the crystal's structure and ground state.", "The crystal's relaxation began in space group P-31c with 18 atoms in the primitive cell, and didn't keep that symmetry.", "Against the structure on which the magnetic orders were first compared, the lowest one's relaxation shifts atoms by up to 0.24 Å."], "on_the_method": {"known_error": "We have no test on magnets or on bands as narrow as its electrons', whose masses depend strongly on the functional and the U, and whose real carriers often hop as small polarons."}}, "run_times": {"this_property": ["r²SCAN+U+rVV10 single point with band energies, 6 runs (18 atoms, 75 k-points, spin-polarised): from 18 s (bands at 1 k-point) to 4.2 min (bands at 320 k-points) on 16 vCPUs (Intel Xeon), summing to 12 min.", "BoltzTraP2, band interpolation and Boltzmann transport (18 atoms, 8 bands, 473 irreducible k-points): 5 s on 4 vCPUs (Intel Xeon).", "Together these used 3.2 vCPU-hours."]}}